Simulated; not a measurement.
{"formula": "RbAg2SbS4", "space_group": "P3_221", "property": "formation and cohesive energy", "units": {"formation energy": "eV per atom", "cohesive energy": "eV per atom"}, "notes": ["The measured volume is a single paper's, mostly at room temperature, and other papers' can differ from it by 1 or 2%.", "These energies are for 0 K, without zero-point motion, and without spin–orbit coupling unless their method names it.", "The starting structure is a measured one from the Crystallography Open Database, with 24 atoms in the primitive cell.", "A method without structure_from relaxed the crystal itself. Its time sums all of its runs on this crystal, with any search of magnetic orders. A method with structure_from starts from that ground state, whose runs its time leaves out, and so does one with relaxed_again_from, which then relaxes the crystal by its own method. Runs on elements and free atoms, which many crystals share, are mostly left out too. Machines differ, so like runs' times can differ severalfold. K-points are counted before symmetry."], "caution": "Some of these results are doubtful; see the notes after them.", "calculated": {"the local density approximation": [{"method": "LDA", "program": "our DFT code", "notes": ["Its PAW files were made for PBE, and in tests two programs' LDA formation energies typically differed by 0.01 eV per atom, and by 0.02 in oxides."], "values": {"formation energy": -0.389}, "volume_above_measured_percent": -6.1, "vCPU_hours": 0.54, "longest_run": "Our DFT code, LDA single point with band energies (24 atoms, 50 k-points, bands at 51 k-points): 52 s on 16 vCPUs (Intel Xeon)"}], "GGAs": [{"method": "BLYP", "program": "our DFT code", "caution": "Some of these results are doubtful; see the notes after them.", "values": {"formation energy": -0.442}, "volume_above_measured_percent": 20.8, "vCPU_hours": 1.0, "longest_run": "Our DFT code, BLYP single point (24 atoms, 72 k-points): 50 s on 4 vCPUs (AMD EPYC)"}, {"method": "PBE", "program": "VASP 6.6.1", "values": {"formation energy": -0.389}, "volume_above_measured_percent": 4.7}, {"method": "PBE", "program": "our DFT code", "values": {"formation energy": -0.395}, "volume_above_measured_percent": 4.6, "vCPU_hours": 0.48, "longest_run": "Our DFT code, PBE single point (24 atoms, 36 k-points, spin-polarised): 46 s on 4 vCPUs (AMD EPYC)"}, {"method": "PBEsol", "program": "our DFT code", "values": {"formation energy": -0.382}, "volume_above_measured_percent": -2.1, "vCPU_hours": 0.56, "longest_run": "Our DFT code, PBEsol single point with band energies (24 atoms, 50 k-points, bands at 13 k-points): 44 s on 4 vCPUs (AMD EPYC)"}, {"method": "PBEsol", "program": "VASP 6.6.1", "values": {"formation energy": -0.378}, "volume_above_measured_percent": -1.9}, {"method": "revPBE", "program": "our DFT code", "caution": "Some of these results are doubtful; see the notes after them.", "values": {"formation energy": -0.384}, "volume_above_measured_percent": 22.3, "vCPU_hours": 0.69, "longest_run": "Our DFT code, revPBE single point (24 atoms, 72 k-points): 44 s on 4 vCPUs (AMD EPYC)"}, {"method": "RPBE", "program": "our DFT code", "caution": "Some of these results are doubtful; see the notes after them.", "values": {"formation energy": -0.396}, "volume_above_measured_percent": 24.7, "vCPU_hours": 0.46, "longest_run": "Our DFT code, RPBE relaxation (24 atoms, 9 k-points, 11 steps): 45 s on 4 vCPUs (AMD EPYC)"}], "GGAs with dispersion forces": [{"method": "BEEF-vdW", "program": "VASP 6.6.1", "caution": "Some of these results are doubtful; see the notes after them.", "values": {"formation energy": -0.429}, "volume_above_measured_percent": 10.6}, {"method": "optB86b-vdW", "program": "VASP 6.6.1", "values": {"formation energy": -0.401}, "volume_above_measured_percent": -0.3}, {"method": "optB88-vdW", "program": "VASP 6.6.1", "values": {"formation energy": -0.434}, "volume_above_measured_percent": 1.6}, {"method": "PBE+D3", "program": "our DFT code", "values": {"formation energy": -0.385}, "volume_above_measured_percent": -1.1, "vCPU_hours": 0.6, "longest_run": "Our DFT code, PBE+D3 single point (24 atoms, 36 k-points, spin-polarised): 46 s on 4 vCPUs (AMD EPYC)"}, {"method": "rev-vdW-DF2", "program": "VASP 6.6.1", "values": {"formation energy": -0.401}, "volume_above_measured_percent": 0.4}, {"method": "revPBE+D3", "program": "our DFT code", "values": {"formation energy": -0.361}, "volume_above_measured_percent": -2.7, "vCPU_hours": 0.61, "longest_run": "Our DFT code, revPBE+D3 single point (24 atoms, 72 k-points): 39 s on 4 vCPUs (AMD EPYC)"}, {"method": "rVV10", "program": "VASP 6.6.1", "values": {"formation energy": -0.41}, "volume_above_measured_percent": 2.8}, {"method": "vdW-DF-cx", "program": "VASP 6.6.1", "values": {"formation energy": -0.381}, "volume_above_measured_percent": -1.6}, {"method": "vdW-DF2", "program": "VASP 6.6.1", "values": {"formation energy": -0.49}, "volume_above_measured_percent": 12.3}, {"method": "vdW-DF3-opt2", "program": "VASP 6.6.1", "values": {"formation energy": -0.4}, "volume_above_measured_percent": -0.4}], "meta-GGAs": [{"method": "LAK", "program": "VASP 6.6.1", "values": {"formation energy": -0.579}, "volume_above_measured_percent": 6.7}, {"method": "MS2", "program": "VASP 6.6.1", "values": {"formation energy": -0.397}, "volume_above_measured_percent": 1.1}, {"method": "r²SCAN", "program": "our DFT code", "values": {"formation energy": -0.5, "cohesive energy": 3.11}, "volume_above_measured_percent": 1.5, "vCPU_hours": 0.28, "longest_run": "Our DFT code, r²SCAN single point (24 atoms, 72 k-points): 25 s on 4 vCPUs (AMD EPYC)"}, {"method": "r²SCAN", "program": "VASP 6.6.1", "values": {"formation energy": -0.5, "cohesive energy": 3.09}, "volume_above_measured_percent": 1.5}, {"method": "r²SCAN", "program": "ABINIT 10.8.3", "values": {"formation energy": -0.5}, "volume_above_measured_percent": 1.7}, {"method": "r²SCAN+D3", "program": "our DFT code", "values": {"formation energy": -0.489}, "volume_above_measured_percent": -0.9, "vCPU_hours": 0.7, "longest_run": "Our DFT code, r²SCAN+D3 single point (24 atoms, 72 k-points): 46 s on 4 vCPUs (AMD EPYC)"}, {"method": "r²SCAN+D4", "program": "our DFT code", "values": {"formation energy": -0.486}, "volume_above_measured_percent": -0.2, "vCPU_hours": 0.54, "longest_run": "Our DFT code, r²SCAN+D4 single point (24 atoms, 72 k-points): 48 s on 4 vCPUs (AMD EPYC)"}, {"method": "r²SCAN+rVV10", "program": "our DFT code", "values": {"formation energy": -0.485, "cohesive energy": 3.27}, "volume_above_measured_percent": -0.9, "vCPU_hours": 0.73, "longest_run": "Our DFT code, r²SCAN+rVV10 single point with band energies (24 atoms, 36 k-points, bands at 33 k-points): 30 s on 16 vCPUs (AMD EPYC)"}, {"method": "r²SCAN+rVV10, corrected for spin–orbit coupling", "program": "our DFT code", "structure_from": "r²SCAN+rVV10", "spin_orbit_shift_from": {"formation energy": "r²SCAN+rVV10+SOC in our DFT code"}, "values": {"formation energy": -0.481}, "vCPU_hours": 0.093, "longest_run": "Our DFT code, r²SCAN+rVV10+SOC single point with band energies (24 atoms, 9 k-points, bands at 10 k-points): 21 s on 16 vCPUs (AMD EPYC)"}, {"method": "r²SCAN, corrected for spin–orbit coupling", "program": "our DFT code", "structure_from": "r²SCAN", "spin_orbit_shift_from": {"formation energy": "r²SCAN+SOC in our DFT code"}, "values": {"formation energy": -0.496}, "vCPU_hours": 0.098, "longest_run": "Our DFT code, r²SCAN+SOC single point with band energies (24 atoms, 9 k-points, bands at 9 k-points): 22 s on 16 vCPUs (AMD EPYC)"}], "hybrid functionals": [{"method": "HSE06", "program": "our DFT code", "values": {"formation energy": -0.482}, "volume_above_measured_percent": 3.4, "vCPU_hours": 1.6, "longest_run": "Our DFT code, HSE06 single point with band energies (24 atoms, 36 k-points, bands at 1 k-point): 96 s on 32 vCPUs (AMD EPYC)"}, {"method": "HSE06", "program": "VASP 6.6.1", "values": {"formation energy": -0.474}, "volume_above_measured_percent": 3.4}, {"method": "HSE06+D3", "program": "our DFT code", "values": {"formation energy": -0.469}, "volume_above_measured_percent": -3.4, "vCPU_hours": 1.4, "longest_run": "Our DFT code, HSE06+D3 relaxation (24 atoms, 9 k-points, 5 steps): 64 s on 16 vCPUs (AMD EPYC)"}, {"method": "HSEsol", "program": "our DFT code", "values": {"formation energy": -0.473}, "volume_above_measured_percent": -1.6, "vCPU_hours": 4.3, "longest_run": "Our DFT code, HSEsol relaxation (24 atoms, 9 k-points, 6 steps): 11 min on 16 vCPUs (Intel Xeon)"}, {"method": "PBE0", "program": "our DFT code", "values": {"formation energy": -0.494}, "volume_above_measured_percent": 3.1, "vCPU_hours": 1.6, "longest_run": "Our DFT code, PBE0 single point with band energies (24 atoms, 36 k-points, bands at 1 k-point): 1.9 min on 32 vCPUs (Intel Xeon)"}, {"method": "r²SCAN0", "program": "our DFT code", "values": {"formation energy": -0.565}, "volume_above_measured_percent": 1.5, "vCPU_hours": 1.2, "longest_run": "Our DFT code, r²SCAN0 single point with band energies (24 atoms, 36 k-points, bands at 2 k-points): 66 s on 32 vCPUs (AMD EPYC)"}, {"method": "r²SCANh", "program": "our DFT code", "values": {"formation energy": -0.526}, "volume_above_measured_percent": 1.5, "vCPU_hours": 1.6, "longest_run": "Our DFT code, r²SCANh single point with band energies (24 atoms, 36 k-points, bands at 2 k-points): 96 s on 32 vCPUs (AMD EPYC)"}, {"method": "HSE06, corrected for spin–orbit coupling", "program": "our DFT code", "structure_from": "HSE06", "spin_orbit_shift_from": {"formation energy": "r²SCAN+SOC in our DFT code"}, "values": {"formation energy": -0.479}, "vCPU_hours": 2.3, "longest_run": "Our DFT code, HSE06+SOC single point with band energies (24 atoms, 9 k-points, bands at 1 k-point): 4.0 min on 32 vCPUs (Intel Xeon)"}]}, "without_a_value": [{"methods": ["SCAN in VASP"], "why": "Our set-up doesn't run it."}, {"methods": ["B3LYP in our DFT code"], "why": "It ran, and gave no value of this that we count. Its report says: Elemental Sb couldn't be calculated in B3LYP, so there is no formation energy."}, {"methods": ["AM05 in VASP"], "why": "It ran, and gave no value of this that we count. Its report says: Elemental S couldn't be calculated in AM05, so there is no formation energy."}, {"methods": ["r²SCAN-L in VASP"], "why": "Our set-up doesn't run it."}, {"methods": ["OFR2 in VASP"], "why": "Our set-up doesn't run it."}], "notes_on_the_results": {"notes_on_several_methods": [{"methods": ["BLYP", "revPBE", "RPBE", "BEEF-vdW"], "note": "Its relaxation moved far from the starting structure, so its bonding may differ from the real crystal's."}]}}